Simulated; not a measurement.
{"material": "amorphous Dy₀.₈Si₀.₂O₁.₆ on SiGe", "family": "amorphous insulators on silicon, germanium and other cubic channels", "design": {"channel": "SiGe", "host": "Dy", "guest": "Si", "share": 0.2, "nitrogen": 0}, "what": "one periodic stack of amorphous Dy₀.₈Si₀.₂O₁.₆ and SiGe(001), with two interfaces", "formula": "Dy36Ge44O88Si53", "method": "A stack is periodic, with two abrupt interfaces on SiGe(001), and has no native oxide, interlayer, hydrogen or fixed charge. The insulator has just enough extra anions to take the electrons of the faces' cut bonds. The channel is an unstrained, ordered cell of eight atoms, and not a random alloy. The insulator was melted and quenched between the faces by the learned potential PET-MAD, with every mass set to 25 u, under restraints that keep the channel whole, its back bonds free of anions, the anions apart and the film unpolarised. Then r²SCAN relaxed it for up to about eight steps at one k-point, with the channel's inner planes held, and lined up the two sides by the potentials at their atoms. The insulator's edges are medians over 6 cells of the glass alone, which PET-MAD quenched and r²SCAN relaxed. They are from PBE0 with 1/ε∞ of exact exchange, in one snapshot of PET-MAD's zero-point and 300 K vibrations. The channel's edges are HSE06's at r²SCAN's lattice, with the valence edge raised as spin–orbit coupling raises r²SCAN's. The code is our DFT code, but for the channel's lattice and spin–orbit shift and the glass's ε∞, which are VASP's.", "check_against_measurements": {"summary": "This method failed its check, against internal photoemission from one group on 12 channels and photoemission from seven groups on silicon. Between channels, a change in the insulator's conduction edge over the channel's valence edge was 0.68 eV off (root mean square), where 0.5 was allowed and predicting no change gives 0.70. A change of insulator was 0.69 eV off for electrons, against 0.64, and 0.87 for holes, against 0.92. Without silica, both were about twice as far off as predicting no change. Against internal photoemission, the conduction edges of insulators other than silica lay 0.5 eV too low on silicon, on average, and 0.5 eV too high on germanium. Barriers for holes were 0.7 eV too high on average, and Al₂O₃'s and HfO₂'s on silicon 0.9 to 2.3 eV too high. Nine of the alloy channels weren't compared, SiGe among them. The channel's gap, which the barrier for electrons subtracts, is unchecked, as are the density, the permittivity and the bonds.", "properties": {}}, "known_limit": "Where our DFT code holds a lanthanide's 4f shell in the core, it uses pslibrary's PAW files with an added f projector. That projector was set by agreement with VASP, so a repeat in VASP isn't wholly independent.", "caveats": ["The potential feels no long-range field, and it sets where the ions near the interface end up, and so the interface's dipole. Melting eight pairs again in r²SCAN moved their mean barriers by up to 0.7 eV, and the standard errors leave that out.", "A stack has a gap if r²SCAN gives it over 0.3 eV at its one k-point. The others are averaged in, and the mean is unsound if they are the majority.", "The learned potential treated Dy as Y. DFT has Dy with its 4f shell in the core, so the edges leave out any 4f levels.", "By our own rule, a cell is partly crystallised if its cations' strongest Bragg peak is over half a perfect crystal's. Glassy ones have 0.15 to 0.4 of it, and some lie between.", "The hybrid's gaps of these glasses can miss those of real films by about 2 eV either way. Silica's is 9.9 eV against a measured 8.9 (Afanas'ev and Stesmans, 2000)."], "this_stack": {"electron_barrier_ev": 2.017, "hole_barrier_ev": 3.222, "r2scan_gap_at_one_k_point_ev": 0.845}, "mean_of_all_stacks": {"electron_barrier_ev": 2.216, "hole_barrier_ev": 3.025, "percent_with_a_gap": 90.0}, "partly_crystallised": false, "strongest_bragg_peak_of_the_cations": 0.346, "mean_atom_of_the_channel_faces": {"bonds_to_insulator_anions": 2.062, "bonds_to_insulator_cations": 0.0, "bonds_along_the_face": 0.0, "share_with_under_four_bonds": 0.0}, "largest_force_left_ev_angstrom": 0.072, "quench_ps": 13.8, "structure_from_learned_potential": {"lattice_angstrom": [[11.106, 0.0, 0.0], [0.0, 11.106, 0.0], [0.0, 0.0, 30.934]], "sites_fractional": [["Si", 0.0348, 0.0351, 0.4644], ["Ge", 0.2489, 0.2394, 0.4516], ["Si", 0.9727, 0.4583, 0.4617], ["Ge", 0.2426, 0.7735, 0.4483], ["Si", 0.4696, 0.9675, 0.4553], ["Ge", 0.7624, 0.2639, 0.4393], ["Si", 0.5331, 0.5182, 0.4531], ["Ge", 0.7384, 0.7331, 0.4526], ["Si", 0.1209, 0.3802, 0.41], ["Ge", 0.3809, 0.1155, 0.4061], ["Si", 0.1092, 0.8937, 0.405], ["Ge", 0.3793, 0.6267, 0.4104], ["Si", 0.6219, 0.3867, 0.4009], ["Ge", 0.8944, 0.1183, 0.4043], ["Si", 0.6169, 0.8719, 0.4082], ["Ge", 0.8879, 0.6166, 0.4109], ["Si", 0.0077, 0.2529, 0.3601], ["Ge", 0.2452, 0.0012, 0.359], ["Si", 0.0019, 0.7503, 0.362], ["Ge", 0.2475, 0.504, 0.3631], ["Si", 0.5023, 0.2493, 0.3604], ["Ge", 0.7472, 0.001, 0.362], ["Si", 0.5005, 0.7481, 0.3612], ["Ge", 0.754, 0.5081, 0.3593], ["Si", 0.1223, 0.125, 0.3141], ["Ge", 0.3778, 0.375, 0.3141], ["Si", 0.1223, 0.625, 0.3141], ["Ge", 0.3778, 0.875, 0.3141], ["Si", 0.6223, 0.125, 0.3141], ["Ge", 0.8778, 0.375, 0.3141], ["Si", 0.6223, 0.625, 0.3141], ["Ge", 0.8778, 0.875, 0.3141], ["Si", 0.0027, 0.0, 0.2693], ["Ge", 0.2472, 0.25, 0.2693], ["Si", 0.0027, 0.5, 0.2693], ["Ge", 0.2472, 0.75, 0.2693], ["Si", 0.5027, 0.0, 0.2693], ["Ge", 0.7472, 0.25, 0.2693], ["Si", 0.5027, 0.5, 0.2693], ["Ge", 0.7472, 0.75, 0.2693], ["Si", 0.1223, 0.375, 0.2244], ["Ge", 0.3778, 0.125, 0.2244], ["Si", 0.1223, 0.875, 0.2244], ["Ge", 0.3778, 0.625, 0.2244], ["Si", 0.6223, 0.375, 0.2244], ["Ge", 0.8778, 0.125, 0.2244], ["Si", 0.6223, 0.875, 0.2244], ["Ge", 0.8778, 0.625, 0.2244], ["Si", 0.0027, 0.25, 0.1795], ["Ge", 0.2472, 0.0, 0.1795], ["Si", 0.0027, 0.75, 0.1795], ["Ge", 0.2472, 0.5, 0.1795], ["Si", 0.5027, 0.25, 0.1795], ["Ge", 0.7472, 0.0, 0.1795], ["Si", 0.5027, 0.75, 0.1795], ["Ge", 0.7472, 0.5, 0.1795], ["Si", 0.1223, 0.125, 0.1346], ["Ge", 0.3778, 0.375, 0.1346], ["Si", 0.1223, 0.625, 0.1346], ["Ge", 0.3778, 0.875, 0.1346], ["Si", 0.6223, 0.125, 0.1346], ["Ge", 0.8778, 0.375, 0.1346], ["Si", 0.6223, 0.625, 0.1346], ["Ge", 0.8778, 0.875, 0.1346], ["Si", 0.0054, 0.0045, 0.0887], ["Ge", 0.2521, 0.2422, 0.0914], ["Si", 0.0044, 0.5025, 0.0896], ["Ge", 0.2454, 0.7517, 0.0879], ["Si", 0.5111, 0.9975, 0.0908], ["Ge", 0.7536, 0.242, 0.0901], ["Si", 0.5035, 0.5047, 0.0892], ["Ge", 0.7542, 0.7399, 0.0892], ["Si", 0.1201, 0.3645, 0.0496], ["Ge", 0.3966, 0.1314, 0.0477], ["Si", 0.1317, 0.8909, 0.0428], ["Ge", 0.3771, 0.6285, 0.0422], ["Si", 0.6376, 0.3802, 0.0498], ["Ge", 0.8873, 0.1279, 0.0416], ["Si", 0.633, 0.8708, 0.0472], ["Ge", 0.8908, 0.6276, 0.0405], ["Si", 0.9921, 0.274, 0.9976], ["Ge", 0.2851, 0.0068, 0.9984], ["Si", 0.0049, 0.7752, 0.9991], ["Ge", 0.2694, 0.4563, 0.0054], ["Si", 0.5063, 0.2761, 0.0062], ["Ge", 0.7816, 0.9696, 0.0009], ["Si", 0.486, 0.7816, 0.0033], ["Ge", 0.7736, 0.4745, 0.9986], ["O", 0.7045, 0.4906, 0.9481], ["Si", 0.1777, 0.9428, 0.6181], ["O", 0.6688, 0.1488, 0.5615], ["O", 0.2382, 0.344, 0.8286], ["O", 0.1251, 0.9613, 0.4991], ["O", 0.0721, 0.2164, 0.9609], ["O", 0.3012, 0.5572, 0.7954], ["O", 0.4666, 0.3891, 0.8098], ["Si", 0.3425, 0.45, 0.8298], ["O", 0.8373, 0.7423, 0.7413], ["O", 0.3738, 0.0616, 0.8524], ["O", 0.0617, 0.9519, 0.5845], ["Dy", 0.8822, 0.9004, 0.7881], ["O", 0.2576, 0.4318, 0.583], ["Si", 0.1548, 0.3568, 0.6092], ["O", 0.0336, 0.559, 0.7558], ["O", 0.0643, 0.8619, 0.7392], ["Dy", 0.892, 0.5213, 0.5731], ["O", 0.5418, 0.8988, 0.8972], ["Si", 0.7655, 0.8208, 0.7045], ["Dy", 0.1806, 0.1161, 0.5408], ["O", 0.3657, 0.8698, 0.4734], ["O", 0.7371, 0.8336, 0.8354], ["Dy", 0.6839, 0.8182, 0.6049], ["O", 0.7112, 0.9338, 0.7329], ["Si", 0.7301, 0.7013, 0.8569], ["O", 0.4886, 0.4481, 0.4962], ["Dy", 0.4635, 0.6567, 0.7585], ["Dy", 0.2158, 0.2485, 0.9131], ["Dy", 0.7384, 0.9759, 0.8873], ["O", 0.6695, 0.7498, 0.6753], ["Dy", 0.7267, 0.0165, 0.5167], ["Dy", 0.5383, 0.5857, 0.5547], ["O", 0.4591, 0.1858, 0.6137], ["O", 0.9355, 0.9801, 0.8727], ["Dy", 0.7096, 0.253, 0.8205], ["O", 0.6715, 0.1927, 0.4786], ["O", 0.7288, 0.6224, 0.5926], ["O", 0.0749, 0.0058, 0.8037], ["O", 0.8033, 0.8037, 0.4981], ["O", 0.391, 0.8838, 0.9875], ["Dy", 0.6757, 0.2472, 0.6193], ["O", 0.2826, 0.9965, 0.586], ["O", 0.5558, 0.3821, 0.5763], ["O", 0.6293, 0.6179, 0.4745], ["O", 0.3934, 0.5142, 0.7094], ["O", 0.2988, 0.0871, 0.949], ["Dy", 0.2301, 0.1548, 0.6981], ["O", 0.4207, 0.781, 0.7082], ["O", 0.5653, 0.2364, 0.9611], ["Dy", 0.2134, 0.4477, 0.7276], ["O", 0.4814, 0.8351, 0.7914], ["O", 0.9784, 0.7745, 0.8256], ["Dy", 0.1788, 0.5964, 0.545], ["Dy", 0.015, 0.6936, 0.6968], ["O", 0.5798, 0.7818, 0.5494], ["O", 0.768, 0.586, 0.8283], ["Si", 0.4875, 0.061, 0.6399], ["O", 0.0925, 0.6126, 0.8764], ["O", 0.8714, 0.8644, 0.6704], ["O", 0.221, 0.3285, 0.6566], ["Dy", 0.3819, 0.2, 0.805], ["O", 0.916, 0.0282, 0.4959], ["Dy", 0.9353, 0.3611, 0.6722], ["O", 0.8567, 0.3705, 0.4704], ["Dy", 0.3616, 0.8774, 0.8455], ["O", 0.3521, 0.6824, 0.5606], ["O", 0.6257, 0.5551, 0.7403], ["O", 0.8685, 0.5405, 0.6902], ["O", 0.5125, 0.9378, 0.6123], ["O", 0.41, 0.3817, 0.9907], ["O", 0.1739, 0.5956, 0.6833], ["Dy", 0.9822, 0.8396, 0.5309], ["O", 0.0846, 0.7186, 0.9596], ["O", 0.3188, 0.226, 0.5051], ["O", 0.8485, 0.1143, 0.7865], ["Dy", 0.2343, 0.6125, 0.92], ["Si", 0.5163, 0.7602, 0.9098], ["Dy", 0.4851, 0.9484, 0.7342], ["Dy", 0.4207, 0.3861, 0.6292], ["O", 0.0382, 0.4427, 0.6172], ["O", 0.5159, 0.0149, 0.5028], ["O", 0.1057, 0.1675, 0.4709], ["O", 0.0691, 0.2829, 0.7313], ["O", 0.3872, 0.0432, 0.6781], ["O", 0.8, 0.4006, 0.6222], ["Si", 0.1642, 0.9233, 0.7699], ["Dy", 0.1154, 0.6533, 0.8077], ["O", 0.6724, 0.3803, 0.8721], ["O", 0.7468, 0.3349, 0.7504], ["O", 0.5834, 0.362, 0.6703], ["O", 0.406, 0.2691, 0.895], ["O", 0.5938, 0.6739, 0.8773], ["Si", 0.0741, 0.0142, 0.8587], ["Dy", 0.9942, 0.7831, 0.8956], ["O", 0.6135, 0.0873, 0.6675], ["O", 0.4908, 0.5769, 0.6264], ["O", 0.2134, 0.4406, 0.9513], ["O", 0.1582, 0.9119, 0.8795], ["Dy", 0.4864, 0.0998, 0.9132], ["O", 0.3371, 0.2793, 0.7387], ["Dy", 0.9263, 0.0198, 0.6308], ["O", 0.2039, 0.8121, 0.6369], ["Dy", 0.8141, 0.5294, 0.7612], ["O", 0.0185, 0.4914, 0.5102], ["O", 0.562, 0.1662, 0.7677], ["O", 0.3735, 0.744, 0.901], ["Dy", 0.7335, 0.1409, 0.7247], ["O", 0.9008, 0.865, 0.9779], ["O", 0.0126, 0.6753, 0.5706], ["Dy", 0.5294, 0.3723, 0.7369], ["Dy", 0.5285, 0.4103, 0.9145], ["O", 0.1057, 0.2331, 0.5886], ["O", 0.8956, 0.3741, 0.9791], ["O", 0.0999, 0.1563, 0.8635], ["Dy", 0.5244, 0.2502, 0.5239], ["O", 0.5461, 0.7216, 0.9598], ["O", 0.1224, 0.0322, 0.656], ["O", 0.8934, 0.3496, 0.8327], ["O", 0.8192, 0.9364, 0.5781], ["Dy", 0.339, 0.6788, 0.6574], ["Dy", 0.4129, 0.8696, 0.5499], ["Dy", 0.0124, 0.2328, 0.7986], ["O", 0.6431, 0.1236, 0.8671], ["O", 0.8202, 0.6908, 0.8987], ["Dy", 0.6767, 0.544, 0.6583], ["O", 0.849, 0.1788, 0.6655], ["O", 0.2293, 0.816, 0.7963], ["Dy", 0.8306, 0.4708, 0.8865], ["O", 0.7085, 0.0113, 0.954], ["O", 0.3658, 0.5063, 0.8777], ["O", 0.1556, 0.7214, 0.4926], ["O", 0.2657, 0.0226, 0.7556]]}, "structure_after_r2scan": {"lattice_angstrom": [[11.106, 0.0, 0.0], [0.0, 11.106, 0.0], [0.0, 0.0, 30.934]], "sites_fractional": [["Si", 0.0276, 0.0091, 0.4612], ["Ge", 0.2391, 0.226, 0.4503], ["Si", 0.9665, 0.4622, 0.4556], ["Ge", 0.2609, 0.7592, 0.4463], ["Si", 0.4683, 0.9731, 0.4519], ["Ge", 0.7625, 0.2621, 0.4373], ["Si", 0.5313, 0.5058, 0.4487], ["Ge", 0.7238, 0.7301, 0.4505], ["Si", 0.1178, 0.3731, 0.4093], ["Ge", 0.3785, 0.1178, 0.4039], ["Si", 0.1125, 0.8748, 0.407], ["Ge", 0.3858, 0.6193, 0.4061], ["Si", 0.6243, 0.379, 0.3982], ["Ge", 0.8955, 0.1147, 0.404], ["Si", 0.6132, 0.8716, 0.4061], ["Ge", 0.8798, 0.6195, 0.409], ["Si", 0.0044, 0.2495, 0.359], ["Ge", 0.2419, 0.9954, 0.3596], ["Si", 0.9995, 0.7473, 0.3608], ["Ge", 0.2454, 0.4984, 0.362], ["Si", 0.5, 0.2479, 0.3585], ["Ge", 0.7471, 0.0006, 0.3612], ["Si", 0.5005, 0.7475, 0.3589], ["Ge", 0.7517, 0.5063, 0.3577], ["Si", 0.1223, 0.125, 0.3141], ["Ge", 0.3778, 0.375, 0.3141], ["Si", 0.1223, 0.625, 0.3141], ["Ge", 0.3778, 0.875, 0.3141], ["Si", 0.6223, 0.125, 0.3141], ["Ge", 0.8778, 0.375, 0.3141], ["Si", 0.6223, 0.625, 0.3141], ["Ge", 0.8778, 0.875, 0.3141], ["Si", 0.0027, 0.0, 0.2693], ["Ge", 0.2472, 0.25, 0.2693], ["Si", 0.0027, 0.5, 0.2693], ["Ge", 0.2472, 0.75, 0.2693], ["Si", 0.5027, 0.0, 0.2693], ["Ge", 0.7472, 0.25, 0.2693], ["Si", 0.5027, 0.5, 0.2693], ["Ge", 0.7472, 0.75, 0.2693], ["Si", 0.1223, 0.375, 0.2244], ["Ge", 0.3778, 0.125, 0.2244], ["Si", 0.1223, 0.875, 0.2244], ["Ge", 0.3778, 0.625, 0.2244], ["Si", 0.6223, 0.375, 0.2244], ["Ge", 0.8778, 0.125, 0.2244], ["Si", 0.6223, 0.875, 0.2244], ["Ge", 0.8778, 0.625, 0.2244], ["Si", 0.0027, 0.25, 0.1795], ["Ge", 0.2472, 0.0, 0.1795], ["Si", 0.0027, 0.75, 0.1795], ["Ge", 0.2472, 0.5, 0.1795], ["Si", 0.5027, 0.25, 0.1795], ["Ge", 0.7472, 0.0, 0.1795], ["Si", 0.5027, 0.75, 0.1795], ["Ge", 0.7472, 0.5, 0.1795], ["Si", 0.1223, 0.125, 0.1346], ["Ge", 0.3778, 0.375, 0.1346], ["Si", 0.1223, 0.625, 0.1346], ["Ge", 0.3778, 0.875, 0.1346], ["Si", 0.6223, 0.125, 0.1346], ["Ge", 0.8778, 0.375, 0.1346], ["Si", 0.6223, 0.625, 0.1346], ["Ge", 0.8778, 0.875, 0.1346], ["Si", 0.0034, 0.0047, 0.0884], ["Ge", 0.2506, 0.244, 0.0909], ["Si", 0.0017, 0.5037, 0.0889], ["Ge", 0.2445, 0.7522, 0.0875], ["Si", 0.5085, 0.9992, 0.0898], ["Ge", 0.7495, 0.2441, 0.0895], ["Si", 0.5017, 0.5036, 0.0881], ["Ge", 0.752, 0.7408, 0.0886], ["Si", 0.115, 0.3634, 0.049], ["Ge", 0.3916, 0.1312, 0.0453], ["Si", 0.1261, 0.8879, 0.0416], ["Ge", 0.3727, 0.6274, 0.0403], ["Si", 0.6289, 0.3756, 0.0465], ["Ge", 0.8792, 0.1243, 0.0413], ["Si", 0.6266, 0.8682, 0.0457], ["Ge", 0.8832, 0.6247, 0.0382], ["Si", 0.9836, 0.2703, 0.9984], ["Ge", 0.2799, 0.0035, 0.9968], ["Si", 0.9954, 0.7756, 0.9976], ["Ge", 0.26, 0.4566, 0.0036], ["Si", 0.496, 0.2754, 0.001], ["Ge", 0.7721, 0.9678, 0.9991], ["Si", 0.4795, 0.7804, 0.0008], ["Ge", 0.7643, 0.4695, 0.9952], ["O", 0.6967, 0.4806, 0.9436], ["Si", 0.1395, 0.9359, 0.6227], ["O", 0.6683, 0.1531, 0.5586], ["O", 0.2107, 0.3542, 0.8144], ["O", 0.1033, 0.9333, 0.5017], ["O", 0.0597, 0.2096, 0.9609], ["O", 0.2786, 0.57, 0.7907], ["O", 0.4406, 0.3998, 0.8039], ["Si", 0.3153, 0.4573, 0.8234], ["O", 0.8115, 0.7479, 0.736], ["O", 0.3681, 0.0555, 0.8449], ["O", 0.0284, 0.9434, 0.5871], ["Dy", 0.8611, 0.9039, 0.783], ["O", 0.2472, 0.4193, 0.5745], ["Si", 0.1389, 0.347, 0.5991], ["O", 0.0096, 0.5674, 0.7537], ["O", 0.0384, 0.8675, 0.7385], ["Dy", 0.8678, 0.5167, 0.5636], ["O", 0.5276, 0.8983, 0.8943], ["Si", 0.7411, 0.8272, 0.6988], ["Dy", 0.1695, 0.096, 0.539], ["O", 0.361, 0.8798, 0.4675], ["O", 0.7172, 0.8396, 0.8309], ["Dy", 0.6445, 0.815, 0.5956], ["O", 0.6763, 0.9364, 0.7264], ["Si", 0.713, 0.7069, 0.852], ["O", 0.4827, 0.4344, 0.491], ["Dy", 0.4441, 0.6575, 0.7523], ["Dy", 0.2005, 0.2452, 0.9149], ["Dy", 0.7254, 0.9767, 0.8855], ["O", 0.6565, 0.7527, 0.6657], ["Dy", 0.7139, 0.0234, 0.5116], ["Dy", 0.5294, 0.5654, 0.5507], ["O", 0.4412, 0.1825, 0.6043], ["O", 0.9218, 0.9893, 0.8719], ["Dy", 0.6957, 0.2529, 0.8161], ["O", 0.6658, 0.1972, 0.4761], ["O", 0.7019, 0.6168, 0.583], ["O", 0.0564, 0.0152, 0.8014], ["O", 0.7688, 0.8014, 0.4987], ["O", 0.3865, 0.8833, 0.9835], ["Dy", 0.6632, 0.2525, 0.6163], ["O", 0.2492, 0.9743, 0.5897], ["O", 0.5431, 0.375, 0.5738], ["O", 0.6259, 0.6053, 0.4708], ["O", 0.3689, 0.5158, 0.7049], ["O", 0.289, 0.0854, 0.9465], ["Dy", 0.2094, 0.1589, 0.6942], ["O", 0.4011, 0.7815, 0.702], ["O", 0.5456, 0.2381, 0.9538], ["Dy", 0.1919, 0.4497, 0.7296], ["O", 0.4576, 0.8325, 0.7861], ["O", 0.9566, 0.7853, 0.8239], ["Dy", 0.1553, 0.5903, 0.5485], ["Dy", 0.999, 0.7043, 0.6929], ["O", 0.5245, 0.7594, 0.545], ["O", 0.7507, 0.5926, 0.8226], ["Si", 0.4696, 0.0613, 0.633], ["O", 0.0738, 0.6206, 0.8739], ["O", 0.8524, 0.8801, 0.6694], ["O", 0.1951, 0.3186, 0.6476], ["Dy", 0.3636, 0.2059, 0.8014], ["O", 0.902, 0.0137, 0.4899], ["Dy", 0.9326, 0.3755, 0.6647], ["O", 0.853, 0.3734, 0.4676], ["Dy", 0.3449, 0.8719, 0.8418], ["O", 0.2837, 0.6984, 0.5835], ["O", 0.6072, 0.5599, 0.7311], ["O", 0.852, 0.5452, 0.6847], ["O", 0.488, 0.9385, 0.6048], ["O", 0.3966, 0.3789, 0.9858], ["O", 0.1404, 0.5771, 0.6786], ["Dy", 0.9409, 0.8437, 0.5351], ["O", 0.072, 0.7207, 0.957], ["O", 0.3061, 0.2108, 0.5038], ["O", 0.8319, 0.1173, 0.7794], ["Dy", 0.2152, 0.6134, 0.9179], ["Si", 0.5023, 0.7595, 0.9072], ["Dy", 0.4586, 0.9485, 0.7297], ["Dy", 0.4005, 0.3809, 0.6262], ["O", 0.0261, 0.4415, 0.6031], ["O", 0.5118, 0.0229, 0.4988], ["O", 0.1069, 0.137, 0.4678], ["O", 0.0537, 0.2896, 0.7277], ["O", 0.3706, 0.0505, 0.6724], ["O", 0.7875, 0.4082, 0.617], ["Si", 0.1418, 0.9299, 0.7676], ["Dy", 0.0909, 0.6624, 0.8055], ["O", 0.6481, 0.3867, 0.8647], ["O", 0.7214, 0.3406, 0.7479], ["O", 0.5649, 0.3615, 0.6663], ["O", 0.3854, 0.2646, 0.8853], ["O", 0.5778, 0.6756, 0.8729], ["Si", 0.0596, 0.0202, 0.8566], ["Dy", 0.9775, 0.7896, 0.8945], ["O", 0.5992, 0.0895, 0.6589], ["O", 0.469, 0.5682, 0.6208], ["O", 0.1994, 0.4412, 0.9496], ["O", 0.1437, 0.9153, 0.8755], ["Dy", 0.4698, 0.0971, 0.9069], ["O", 0.3217, 0.2816, 0.7327], ["Dy", 0.8923, 0.0291, 0.6281], ["O", 0.1468, 0.8121, 0.6497], ["Dy", 0.7948, 0.5345, 0.755], ["O", 0.0107, 0.5065, 0.5028], ["O", 0.5424, 0.1749, 0.7639], ["O", 0.3598, 0.7398, 0.8986], ["Dy", 0.7122, 0.148, 0.72], ["O", 0.8914, 0.8642, 0.9752], ["O", 0.9805, 0.6723, 0.5661], ["Dy", 0.5107, 0.3754, 0.7331], ["Dy", 0.5059, 0.4057, 0.9084], ["O", 0.0846, 0.2263, 0.578], ["O", 0.8877, 0.3691, 0.979], ["O", 0.0924, 0.1618, 0.8616], ["Dy", 0.5105, 0.2398, 0.5227], ["O", 0.5374, 0.7207, 0.9565], ["O", 0.088, 0.0428, 0.6549], ["O", 0.8762, 0.3477, 0.83], ["O", 0.7903, 0.9327, 0.5742], ["Dy", 0.3053, 0.672, 0.654], ["Dy", 0.3562, 0.8426, 0.5465], ["Dy", 0.9996, 0.2363, 0.795], ["O", 0.632, 0.1241, 0.864], ["O", 0.803, 0.6964, 0.8937], ["Dy", 0.6579, 0.5453, 0.6534], ["O", 0.8312, 0.1962, 0.6625], ["O", 0.2075, 0.8221, 0.7932], ["Dy", 0.8074, 0.4757, 0.881], ["O", 0.6989, 0.0105, 0.9522], ["O", 0.3344, 0.5018, 0.8729], ["O", 0.2378, 0.7019, 0.4991], ["O", 0.2438, 0.025, 0.7505]]}, "definitions": "The barrier for holes is the channel's valence edge less the insulator's, and that for electrons is the insulator's conduction edge less the channel's. By our own rule, the glass's valence edge passes over one filled level for every 20 anions, which in oxides usually puts it 0.2 to 0.7 eV under the highest, and with nitrogen can put it further. Its conduction edge passes over up to as many empty levels that are spread over fewer than ten atoms.", "run_times": ["r²SCAN and HSE06 on the channel's crystal in our DFT code (8 atoms): 40 s on 16 vCPUs (AMD EPYC).", "melt, quench and vibrations of the glass with PET-MAD, 6 runs (104 atoms): 2,718 to 3,386 s each on 4 vCPUs (AMD EPYC).", "r²SCAN relaxation of the glass in our DFT code, 6 runs (104 atoms): 102 to 587 s each on 16 vCPUs (AMD EPYC, Intel Xeon).", "levels of the glass in our DFT code, once with HSE06 and twice with dielectric-dependent PBE0, 6 runs (104 atoms): 257 to 673 s each on 16 vCPUs (AMD EPYC, Intel Xeon).", "melt and quench of the insulator on the channel with PET-MAD, 10 runs (221 atoms): 556 to 2,001 s each on 16 vCPUs (AMD EPYC, Intel Xeon).", "r²SCAN relaxation of the stack in our DFT code, 10 runs (221 atoms): 196 to 421 s each on 16 vCPUs (AMD EPYC, Intel Xeon)."]}